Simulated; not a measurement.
{"subject": "InAlP₂ with O on 6.25% of the P sites (1.4×10²¹ cm⁻³)", "series": ["Dopants on 6.25% of the P sites of InAlP₂ (1.4×10²¹ cm⁻³)", "O on P in InAlP₂"], "host": {"name": "InAlP₂", "space_group": "P-4m2", "conventional_vectors_ang": {"a": [0.0, -4.016, 0.0], "b": [4.016, 0.0, 0.0], "c": [0.0, 0.0, 5.694]}, "about": "Its lattice was relaxed beforehand in our DFT code, with r²SCAN. It's an ordered model of an alloy whose real crystals are usually disordered.", "conduction_edge_at": "M", "valence_edge_at": "Γ"}, "cell": {"about": "One neutral dopant in a periodic cell with the undoped lattice, so the dopants form an ordered array, all of them substitutional, with no pairs, clusters or compensating defects. It doesn't show whether so much can be dissolved, or how much of it would be active in a real sample. In particular, one neutral dopant can't form a negative DX centre by taking another's electron.", "formula": "In8Al8P15O", "nearest_dopants_apart_ang": 9.8, "vectors_ang": [[0.0, 8.033, 5.694], [8.033, 0.0, -5.694], [0.0, 8.033, -5.694]]}, "structure": {"method": "r²SCAN in VASP 6.6.1 (our patched build), on a k-mesh of 3×3×3, through Γ, with our own optimiser. PBEsol first relaxed 6 starts with no symmetry in a cell of 64 atoms: the dopant on its site, with its neighbours moved out or in, with a bond broken in either of two ways, and shaken. r²SCAN then relaxed the lowest few there, each with the symmetry that it nearly had, and the best once more with no symmetry and a bond stretched. The lowest, and up to three others that might be lower at this concentration, were then relaxed in this cell. A form with less symmetry is taken only if it's lower by about 0.03 eV. In r²SCAN, a dopant whose valence differs from the replaced atom's began with a moment, and unless one is given lost it, or was lower without it. A hybrid's own relaxation, which wasn't run, might trap a carrier that this leaves free.", "site": "P site, beside 2 Al and 2 In", "point_group": "mm2", "keeps_the_site's_symmetry": true, "dopant's_move_ang": 0.7, "bonds_ang": ["Al 1.785", "Al 1.785", "In 2.933", "In 2.933"], "moment_bohr_magnetons": 0.99, "the_replaced_atom's_bonds_ang": ["Al 2.389", "Al 2.389", "In 2.538", "In 2.538"], "atoms_near_the_dopant_ang": ["O 0.000 0.000 0.000", "Al 1.661 0.000 0.655", "Al -1.661 0.000 0.655", "In 0.000 -1.777 -2.333", "In 0.000 1.777 -2.333", "P 1.990 -1.999 1.935", "P -1.990 1.999 1.935", "P 1.990 1.999 1.935", "P -1.990 -1.999 1.935", "P 3.797 0.000 -0.665", "P -3.797 0.000 -0.665", "P 0.000 3.824 -0.721", "P 0.000 -3.824 -0.721", "In 0.000 -2.101 3.504", "In 0.000 2.101 3.504"]}, "lattice_strain": {"method": "r²SCAN in VASP 6.6.1 (our patched build): the doped cell's stress, less the undoped cell's and corrected for the plane waves' cutoff and the forces left on its atoms, over the host's stiffness. This is the strain that would free the cell, to first order, averaged over the dopant's orientations. It includes the free carriers' own effect. The bands below are at the undoped lattice, and the gap's further change is the undoped host's under this strain, in r²SCAN.", "known_error": "Against measured lattices, for 17 dopants in Si, Ge, diamond, GaAs, GaSb and two oxides, the median error in the strain over the dopants' density was 0.25 Å³, or 9%, with every sign right, which passed our check. In those oxides, Nb's in SrTiO₃ was 1% too large, and Sn's in In₂O₃ 37% too small. It has no layered host.", "mean_linear_strain_percent": -0.687, "by_axis_percent": {"across c": -1.604, "along c": 1.145}, "linear_strain_over_the_dopants'_density_ang3": -5.05, "gap's_further_change_eV": -0.13}, "bands": {"method": "Each method is a self-consistent run in VASP 6.6.1 (our patched build) on the structure above, with a Gaussian smearing of 0.08 eV and no spin–orbit coupling. Our own script unfolds its orbitals by projecting them on the host's Bloch states. A doped cell's band edge is where most of the weight of the host's edge state has gone, so the dopant's own states may lie in the gap beyond it. Where the dopant splits degenerate states, an edge or valley is the mean of those that fold onto one k-point of the cell. Changes are from the same cell with no dopant, and an edge's own shift is against the mean potential at the cores of the host's atoms beyond the dopant's neighbours. A share on an atom is that of the weight within all the atoms' spheres. Carriers count as free where over half of their orbital (or 35%, if that gives a whole number of them) lies on the host's few states nearest the edge, or nearly all on its nearest dozen, and the edge itself holds some. Two filled orbitals that share one such state evenly count as one. The plane waves reach 430 eV, with the PAW files Al_GW, In_d_GW, O_GW and P_GW. Levels are from the doped cell's valence edge, and their ranges are over the k-points that were run. The dopant's own are the states with over a quarter of their weight on it, within the energies that were looked at.", "known_error": "Which of a dopant's carriers are bound, and its own levels, weren't checked against measurements, and one dopant in a cell can't be a mixture of charge states. Mo on 6.25% of In₂O₃'s In sites has no free electrons here in HSE06, though measured Mo-doped films have 2 to 5×10²⁰ cm⁻³. In our tests on F in ZnO and Al in Si, a cutoff of 620 eV with finer grids moved the meta-GGAs' change of gap, Fermi level and mass by at most 1%. For Al in 54 atoms of Si, a finer k-mesh moved HSE06's by 3%, 1% and under 1%. The array's shape matters. For 147 dopants in two shapes of cell, scaled to one concentration, r²SCAN's change of gap differed by a median of 0.012 eV (28% of it), and for one in ten by over 0.04 eV, or more than its own size. ", "HSE06, a screened hybrid": {"k_mesh": "2×2×2, shifted off Γ", "spin": "It was started with a moment, and the array's moments are all parallel. An edge's level is the two spins' mean.", "outcome": "It gives no free carriers.", "moment_bohr_magnetons": {"cell": 1.0, "in_the_dopant's_sphere": 0.07, "in_its_neighbours'": 0.24}, "undoped_gap_eV": 2.265, "gap_change_eV": 0.249, "conduction_edge": {"shift_eV": 0.139, "weight_kept_percent": 75, "on_the_dopant_percent": 0.5, "minority_spin_over_majority_eV": 0.038}, "valence_edge": {"shift_eV": -0.11, "weight_kept_percent": 80, "on_the_dopant_percent": 1.2, "minority_spin_over_majority_eV": 0.024}, "gap_between_the_cell's_filled_and_empty_bands_at_the_k_points_run_eV": 0.437, "next_valleys": [{"band": "conduction", "at": "0.21 of the way from Γ to Z", "from_the_edge_when_undoped_eV": 0.136, "change_eV": 0.009}, {"band": "conduction", "at": "R", "from_the_edge_when_undoped_eV": 0.327, "change_eV": null}], "conduction_band_at_the_level_that_one_electron_for_each_dopant_would_reach": {"slope_over_the_undoped_band's": 0.78, "at_each_pair_of_k_points": [0.87, 0.79, 0.73], "with_only_the_seven_nearest_put_down_to_the_array": 0.7, "with_the_array's_own_slowing": 0.6, "weight_kept_percent": 64, "on_the_dopant_percent": 2.1, "mostly_in_its_shell": "p", "on_the_replaced_atom_when_undoped_percent": 2.2}, "impurity_bands_in_the_gap": [{"spin": "majority", "range_at_its_few_k_points_eV": [0.24, 0.68], "on_the_dopant_percent": 10, "on_its_neighbours_percent": 41, "can_hold_electrons": 1}, {"spin": "minority", "range_at_its_few_k_points_eV": [1.12, 1.64], "on_the_dopant_percent": 10, "on_its_neighbours_percent": 45, "can_hold_electrons": 1}], "energies_looked_at_eV": [-1.1, 4.5], "notes": ["The cell's own gap is narrower than that between these edges, since other states lie between them.", "Its k-mesh is too coarse to give a wide band's mean level or filling, and may part one such band into several entries."]}, "r²SCAN, a meta-GGA": {"k_mesh": "6×6×6, shifted off Γ", "spin": "It was started with a moment, and the array's moments are all parallel. An edge's level is the two spins' mean.", "outcome": "It gives no free carriers.", "moment_bohr_magnetons": {"cell": 1.0, "in_the_dopant's_sphere": 0.08, "in_its_neighbours'": 0.24}, "undoped_gap_eV": 1.92, "gap_change_eV": 0.254, "conduction_edge": {"shift_eV": 0.149, "weight_kept_percent": 75, "on_the_dopant_percent": 0.6, "split_in_the_majority_spin_between": [{"shift_eV": 0.116, "weight_percent": 48}, {"shift_eV": 0.165, "weight_percent": 27}], "minority_spin_over_majority_eV": 0.031}, "valence_edge": {"shift_eV": -0.105, "weight_kept_percent": 80, "on_the_dopant_percent": 1.3, "minority_spin_over_majority_eV": 0.021}, "gap_between_the_cell's_filled_and_empty_bands_at_the_k_points_run_eV": 0.149, "next_valleys": [{"band": "conduction", "at": "0.21 of the way from Γ to Z", "from_the_edge_when_undoped_eV": 0.134, "change_eV": -0.008}, {"band": "conduction", "at": "R", "from_the_edge_when_undoped_eV": 0.267, "change_eV": null}], "impurity_bands_in_the_gap": [{"spin": "majority", "mean_eV": 0.51, "range_eV": [0.16, 0.6], "filled_percent": 100, "on_the_dopant_percent": 11, "on_its_neighbours_percent": 40, "can_hold_electrons": 1}, {"spin": "minority", "mean_eV": 1.16, "range_eV": [0.75, 1.26], "filled_percent": 0, "on_the_dopant_percent": 10, "on_its_neighbours_percent": 45, "can_hold_electrons": 1}, {"spin": "majority", "mean_eV": 2.03, "range_eV": [1.9, 2.25], "filled_percent": 0, "on_the_dopant_percent": 3, "on_its_neighbours_percent": 50, "can_hold_electrons": 1}], "energies_looked_at_eV": [-1.2, 4.0], "notes": ["The cell's own gap is narrower than that between these edges, since other states lie between them."]}, "TASK, a meta-GGA made for band gaps": {"k_mesh": "6×6×6, shifted off Γ", "spin": "It was started with a moment, and the array's moments are all parallel. An edge's level is the two spins' mean.", "outcome": "It gives no free carriers.", "moment_bohr_magnetons": {"cell": 1.0, "in_the_dopant's_sphere": 0.06, "in_its_neighbours'": 0.19}, "undoped_gap_eV": 2.321, "gap_change_eV": -0.029, "conduction_edge": {"shift_eV": -0.137, "weight_kept_percent": 62, "on_the_dopant_percent": 0.4, "split_in_the_majority_spin_between": [{"shift_eV": -0.303, "weight_percent": 62}, {"shift_eV": 0.807, "weight_percent": 28}], "minority_spin_over_majority_eV": 0.331}, "valence_edge": {"shift_eV": -0.109, "weight_kept_percent": 80, "on_the_dopant_percent": 1.2, "minority_spin_over_majority_eV": 0.025}, "gap_between_the_cell's_filled_and_empty_bands_at_the_k_points_run_eV": 0.82, "next_valleys": [{"band": "conduction", "at": "0.21 of the way from Γ to Z", "from_the_edge_when_undoped_eV": 0.366, "change_eV": 0.275}, {"band": "conduction", "at": "R", "from_the_edge_when_undoped_eV": 0.37, "change_eV": null}], "impurity_bands_in_the_gap": [{"spin": "majority", "mean_eV": 0.57, "range_eV": [0.29, 0.65], "filled_percent": 100, "on_the_dopant_percent": 11, "on_its_neighbours_percent": 37, "can_hold_electrons": 1}, {"spin": "minority", "mean_eV": 1.79, "range_eV": [1.47, 1.88], "filled_percent": 0, "on_the_dopant_percent": 8, "on_its_neighbours_percent": 46, "can_hold_electrons": 1}], "energies_looked_at_eV": [-1.1, 4.7], "notes": ["The cell's own gap is narrower than that between these edges, since other states lie between them.", "This method puts another state lowest at the conduction edge's k-point than the others do, so its edge and its change of gap are that state's."]}, "LAK, a meta-GGA made for gaps and bonding": {"k_mesh": "6×6×6, shifted off Γ", "spin": "It was started with a moment, and the array's moments are all parallel. An edge's level is the two spins' mean.", "outcome": "It gives no free carriers.", "moment_bohr_magnetons": {"cell": 1.0, "in_the_dopant's_sphere": 0.09, "in_its_neighbours'": 0.27}, "undoped_gap_eV": 2.325, "gap_change_eV": 0.242, "conduction_edge": {"shift_eV": 0.146, "weight_kept_percent": 69, "on_the_dopant_percent": 0.7, "split_in_the_majority_spin_between": [{"shift_eV": 0.114, "weight_percent": 48}, {"shift_eV": 0.17, "weight_percent": 20}, {"shift_eV": 0.339, "weight_percent": 15}], "minority_spin_over_majority_eV": 0.032}, "valence_edge": {"shift_eV": -0.096, "weight_kept_percent": 81, "on_the_dopant_percent": 1.3, "minority_spin_over_majority_eV": 0.021}, "gap_between_the_cell's_filled_and_empty_bands_at_the_k_points_run_eV": 0.452, "next_valleys": [{"band": "conduction", "at": "0.21 of the way from Γ to Z", "from_the_edge_when_undoped_eV": 0.137, "change_eV": -0.045}, {"band": "conduction", "at": "R", "from_the_edge_when_undoped_eV": 0.324, "change_eV": null}], "impurity_bands_in_the_gap": [{"spin": "majority", "mean_eV": 0.55, "range_eV": [0.25, 0.63], "filled_percent": 100, "on_the_dopant_percent": 11, "on_its_neighbours_percent": 41, "can_hold_electrons": 1}, {"spin": "minority", "mean_eV": 1.43, "range_eV": [1.08, 1.52], "filled_percent": 0, "on_the_dopant_percent": 11, "on_its_neighbours_percent": 45, "can_hold_electrons": 1}, {"spin": "majority", "mean_eV": 2.27, "range_eV": [2.16, 2.45], "filled_percent": 0, "on_the_dopant_percent": 4, "on_its_neighbours_percent": 53, "can_hold_electrons": 1}], "energies_looked_at_eV": [-1.1, 4.3], "notes": ["The cell's own gap is narrower than that between these edges, since other states lie between them."]}, "agreement": "The methods agree on the number of free carriers. At the undoped lattice the gap widens in HSE06, r²SCAN and LAK, and narrows in TASK."}, "run_times": ["PBEsol relaxation of a doped cell in VASP, 6 runs (64 atoms): 319 to 656 s each on 8 vCPUs (AMD EPYC).", "r²SCAN relaxation of a doped cell in VASP, 2 runs (64 atoms): 3,331 to 6,013 s each on 32 vCPUs (Intel Xeon).", "r²SCAN relaxation of a doped cell in VASP (32 atoms): 1,604 s on 16 vCPUs (AMD EPYC).", "r²SCAN stress of the doped cell in VASP (32 atoms): 2,102 s on 32 vCPUs (AMD EPYC).", "r²SCAN stress of the undoped cell in VASP (32 atoms): 603 s on 32 vCPUs (AMD EPYC).", "r²SCAN bands of the doped cell in VASP (32 atoms): 1,179 s on 32 vCPUs (AMD EPYC).", "r²SCAN bands of the undoped cell in VASP (32 atoms): 518 s on 32 vCPUs (AMD EPYC).", "TASK bands of the doped cell in VASP (32 atoms): 1,446 s on 32 vCPUs (AMD EPYC).", "TASK bands of the undoped cell in VASP (32 atoms): 414 s on 32 vCPUs (AMD EPYC).", "LAK bands of the doped cell in VASP (32 atoms): 1,646 s on 32 vCPUs (Intel Xeon).", "LAK bands of the undoped cell in VASP (32 atoms): 549 s on 32 vCPUs (AMD EPYC).", "HSE06 bands of the doped cell in VASP (32 atoms): 2,478 s on 32 vCPUs (Intel Xeon).", "HSE06 bands of the undoped cell in VASP (32 atoms): 1,160 s on 32 vCPUs (Intel Xeon)."]}